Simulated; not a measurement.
{"formula": "C16H15N3O2", "space_group": "P-1", "property": "electric field gradients and quadrupole couplings", "method": {"name": "r²SCAN+rVV10", "program": "dft", "known_error": "In our tests on 74 crystals, 83 quadrupole couplings of various elements lay typically 10% from the measured ones, and within 25% four times in five, though small ones can be far off."}, "notes": ["The gradients are for atoms at rest. Vzz is the tensor's principal value of largest size. A coupling is the size of eQVzz/h, for the isotope's tabulated quadrupole moment Q (Stone, IAEA, INDC(NDS)-0833, 2021). A site's number counts its element's sites in the structure's order.", "Our tests had no ²H, and no ¹⁴N in a molecule. Where water or a CH₃, NH₃ or NH₄ group turns, a measured coupling is an average, and can be far smaller.", "The remaining notes are on the crystal's structure and ground state.", "In a crystal of molecules, the gap in r²SCAN+rVV10 was typically 35 to 45% narrower than by G₀W₀ in our tests."], "caution": "Some of these results are doubtful; see the notes after them.", "values": {"sites": {"C1": {"Vzz_1e21_V_per_m2": 4.35, "asymmetry": 0.36}, "C2": {"Vzz_1e21_V_per_m2": 1.75, "asymmetry": 0.3}, "C3": {"Vzz_1e21_V_per_m2": 1.21, "asymmetry": 0.43}, "C4": {"Vzz_1e21_V_per_m2": -3.63, "asymmetry": 0.97}, "C5": {"Vzz_1e21_V_per_m2": 0.82, "asymmetry": 0.45}, "C6": {"Vzz_1e21_V_per_m2": -2.83, "asymmetry": 0.51}, "C7": {"Vzz_1e21_V_per_m2": 1.09, "asymmetry": 0.37}, "C8": {"Vzz_1e21_V_per_m2": 2.43, "asymmetry": 0.21}, "C9": {"Vzz_1e21_V_per_m2": -0.55, "asymmetry": 0.5}, "C10": {"Vzz_1e21_V_per_m2": 3.64, "asymmetry": 0.81}, "C11": {"Vzz_1e21_V_per_m2": 2.29, "asymmetry": 0.42}, "C12": {"Vzz_1e21_V_per_m2": 2.73, "asymmetry": 0.17}, "C13": {"Vzz_1e21_V_per_m2": -2.87, "asymmetry": 0.6}, "C14": {"Vzz_1e21_V_per_m2": 2.43, "asymmetry": 0.35}, "C15": {"Vzz_1e21_V_per_m2": 2.3, "asymmetry": 0.23}, "C16": {"Vzz_1e21_V_per_m2": -2.81, "asymmetry": 0.4}, "H1": {"Vzz_1e21_V_per_m2": 2.74, "asymmetry": 0.04, "isotope": "2H", "quadrupole_coupling_size_MHz": 0.189, "highest_NQR_line_MHz": 0.144}, "H2": {"Vzz_1e21_V_per_m2": 2.69, "asymmetry": 0.03, "isotope": "2H", "quadrupole_coupling_size_MHz": 0.186, "highest_NQR_line_MHz": 0.141}, "H3": {"Vzz_1e21_V_per_m2": 2.78, "asymmetry": 0.04, "isotope": "2H", "quadrupole_coupling_size_MHz": 0.192, "highest_NQR_line_MHz": 0.146}, "H4": {"Vzz_1e21_V_per_m2": 2.84, "asymmetry": 0.03, "isotope": "2H", "quadrupole_coupling_size_MHz": 0.196, "highest_NQR_line_MHz": 0.149}, "H5": {"Vzz_1e21_V_per_m2": 2.81, "asymmetry": 0.09, "isotope": "2H", "quadrupole_coupling_size_MHz": 0.194, "highest_NQR_line_MHz": 0.15}, "H6": {"Vzz_1e21_V_per_m2": 2.74, "asymmetry": 0.04, "isotope": "2H", "quadrupole_coupling_size_MHz": 0.19, "highest_NQR_line_MHz": 0.144}, "H7": {"Vzz_1e21_V_per_m2": 2.86, "asymmetry": 0.03, "isotope": "2H", "quadrupole_coupling_size_MHz": 0.198, "highest_NQR_line_MHz": 0.15}, "H8": {"Vzz_1e21_V_per_m2": 2.91, "asymmetry": 0.05, "isotope": "2H", "quadrupole_coupling_size_MHz": 0.201, "highest_NQR_line_MHz": 0.153}, "H9": {"Vzz_1e21_V_per_m2": 2.74, "asymmetry": 0.03, "isotope": "2H", "quadrupole_coupling_size_MHz": 0.189, "highest_NQR_line_MHz": 0.143}, "H10": {"Vzz_1e21_V_per_m2": 2.69, "asymmetry": 0.18, "isotope": "2H", "quadrupole_coupling_size_MHz": 0.186, "highest_NQR_line_MHz": 0.148}, "H11": {"Vzz_1e21_V_per_m2": 2.84, "asymmetry": 0.05, "isotope": "2H", "quadrupole_coupling_size_MHz": 0.196, "highest_NQR_line_MHz": 0.149}, "H12": {"Vzz_1e21_V_per_m2": 2.97, "asymmetry": 0.06, "isotope": "2H", "quadrupole_coupling_size_MHz": 0.205, "highest_NQR_line_MHz": 0.157}, "H13": {"Vzz_1e21_V_per_m2": 2.98, "asymmetry": 0.05, "isotope": "2H", "quadrupole_coupling_size_MHz": 0.206, "highest_NQR_line_MHz": 0.157}, "H14": {"Vzz_1e21_V_per_m2": 2.83, "asymmetry": 0.04, "isotope": "2H", "quadrupole_coupling_size_MHz": 0.195, "highest_NQR_line_MHz": 0.149}, "H15": {"Vzz_1e21_V_per_m2": 2.92, "asymmetry": 0.06, "isotope": "2H", "quadrupole_coupling_size_MHz": 0.202, "highest_NQR_line_MHz": 0.154}, "O1": {"Vzz_1e21_V_per_m2": -16.5, "asymmetry": 0.03, "isotope": "17O", "quadrupole_coupling_size_MHz": 10.2, "highest_NQR_line_MHz": 3.06}, "O2": {"Vzz_1e21_V_per_m2": -13.0, "asymmetry": 0.57, "isotope": "17O", "quadrupole_coupling_size_MHz": 8.07, "highest_NQR_line_MHz": 2.29}, "N1": {"Vzz_1e21_V_per_m2": -8.59, "asymmetry": 0.05, "Vzz_axis": "at 56° to its shortest bond (to C)", "isotope": "14N", "quadrupole_coupling_size_MHz": 4.24, "highest_NQR_line_MHz": 3.24}, "N2": {"Vzz_1e21_V_per_m2": -3.9, "asymmetry": 0.71, "Vzz_axis": "at 89° to the line to its nearest atom, an H", "isotope": "14N", "quadrupole_coupling_size_MHz": 1.93, "highest_NQR_line_MHz": 1.79}, "N3": {"Vzz_1e21_V_per_m2": -6.48, "asymmetry": 0.1, "Vzz_axis": "at 88° to its shortest bond (to C)", "isotope": "14N", "quadrupole_coupling_size_MHz": 3.2, "highest_NQR_line_MHz": 2.48}}}, "structure": {"cell": {"a": 8.64, "b": 8.875, "c": 9.263, "alpha": 91.26, "beta": 115.35, "gamma": 98.49}, "sites": [["C", "2i", 0.0026, 0.2534, 0.1483], ["C", "2i", 0.0157, 0.2762, 0.0038], ["C", "2i", 0.0816, 0.8217, 0.2858], ["C", "2i", 0.085, 0.8275, 0.1271], ["C", "2i", 0.1156, 0.3603, 0.294], ["C", "2i", 0.2059, 0.9615, 0.9679], ["C", "2i", 0.2714, 0.5947, 0.6563], ["C", "2i", 0.3094, 0.0742, 0.6791], ["C", "2i", 0.3241, 0.0867, 0.9653], ["C", "2i", 0.3226, 0.5929, 0.8323], ["C", "2i", 0.3682, 0.1332, 0.838], ["C", "2i", 0.3803, 0.1477, 0.5844], ["C", "2i", 0.4278, 0.1915, 0.1041], ["C", "2i", 0.4321, 0.6601, 0.1957], ["C", "2i", 0.4935, 0.7209, 0.3546], ["C", "2i", 0.4988, 0.2653, 0.8989], ["H", "2i", 0.0101, 0.2777, 0.7163], ["H", "2i", 0.0414, 0.925, 0.3149], ["H", "2i", 0.0856, 0.4756, 0.273], ["H", "2i", 0.0965, 0.3226, 0.397], ["H", "2i", 0.1052, 0.37, -0.005], ["H", "2i", 0.212, 0.8174, 0.379], ["H", "2i", 0.1478, 0.5173, 0.5947], ["H", "2i", 0.2103, 0.9726, 0.6321], ["H", "2i", 0.2521, 0.3647, 0.3193], ["H", "2i", 0.2743, 0.0268, 0.2014], ["H", "2i", 0.261, 0.7099, 0.6194], ["H", "2i", 0.3366, 0.1036, 0.4608], ["H", "2i", 0.3347, 0.5581, 0.1481], ["H", "2i", 0.3685, 0.555, 0.6262], ["H", "2i", 0.4427, 0.6646, 0.4319], ["O", "2i", 0.242, 0.5017, 0.883], ["O", "2i", 0.4262, 0.197, 0.2375], ["N", "2i", 0.106, 0.8618, 0.8378], ["N", "2i", 0.1924, 0.9442, 0.1094], ["N", "2i", 0.4608, 0.7013, 0.9376]], "relaxed_in": "r²SCAN+rVV10", "starting_structure": "a measured one from the Crystallography Open Database"}, "ground_state": {"method": "r²SCAN+rVV10", "program": "dft", "energy_above_hull_meV_per_atom": 159, "magnetic_order": "none"}, "notes_on_the_results": {"notes": ["By Löwdin's projections, N1's p orbital along the axis of Vzz holds 1.60 electrons, and the two across it 1.17 each on average; N2's p orbital along the axis of Vzz holds 1.48 electrons, and the two across it 1.26 each on average; N3's p orbital along the axis of Vzz holds 1.52 electrons, and the two across it 1.20 each on average. These counts move charge from anions to cations, so they compare only between sites with like neighbours, and to about 0.03 electron. In our tests such counts followed large changes of a gradient, but not always those of about 10%.", "Where the asymmetry is near 1, Vzz's sign and axis say little."]}, "run_times": {"this_property": ["r²SCAN+rVV10 single point with electric field gradients (72 atoms, 75 k-points): 37 s on 16 vCPUs (Intel Xeon).", "r²SCAN+rVV10 single point (72 atoms, 75 k-points): 2.0 min on 16 vCPUs (Intel Xeon).", "Together these used 42 vCPU-minutes."]}}